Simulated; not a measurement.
{"formula": "La4Pt3Cu", "space_group": "Pm", "property": "electric field gradients and quadrupole couplings", "method": {"name": "r²SCAN", "program": "dft", "known_error": "These runs use's own PAW data, which differ from the ground state's."}, "notes": ["The gradients are for atoms at rest. Vzz is the tensor's principal value of largest size. A coupling is the size of eQVzz/h, for the isotope's tabulated quadrupole moment Q (Stone, IAEA, INDC(NDS)-0833, 2021). A site's number counts its element's sites in the structure's order.", "Spin–orbit coupling is left out, which can move the gradients at and beside Pt. In our tests it moved some heavy elements' by next to nothing, and Bi's in Bi₂Se₃ by over half."], "caution": "Some of these results are doubtful; see the notes after them.", "structure": {"cell": {"a": 5.794, "b": 4.615, "c": 7.559, "beta": 90.7}, "sites": [["La", "1a", 0, 0, 0], ["La", "1a", 0.2241, 0, 0.4879], ["La", "1b", 0.4957, 0.5, 0.8669], ["La", "1b", 0.709, 0.5, 0.3596], ["Pt", "1a", 0.5174, 0, 0.1283], ["Pt", "1a", 0.7325, 0, 0.6417], ["Pt", "1b", 0.1897, 0.5, 0.2286], ["Cu", "1b", 0.982, 0.5, 0.7131]], "relaxed_in": "r²SCAN", "starting_structure": "a guess, made by putting other elements into another crystal's structure, and relaxing or resizing it with learned potentials"}, "values": {"sites": {"La1": {"Vzz_1e21_V_per_m2": 7.97, "asymmetry": 0.98, "isotope": "139La", "quadrupole_coupling_size_MHz": 39.7, "highest_NQR_line_MHz": 7.63}, "La2": {"Vzz_1e21_V_per_m2": 5.92, "asymmetry": 0.83, "isotope": "139La", "quadrupole_coupling_size_MHz": 29.5, "highest_NQR_line_MHz": 5.85}, "La3": {"Vzz_1e21_V_per_m2": 10.8, "asymmetry": 0.39, "isotope": "139La", "quadrupole_coupling_size_MHz": 54.0, "highest_NQR_line_MHz": 11.4}, "La4": {"Vzz_1e21_V_per_m2": 7.14, "asymmetry": 0.5, "isotope": "139La", "quadrupole_coupling_size_MHz": 35.6, "highest_NQR_line_MHz": 7.43}, "Pt1": {"Vzz_1e21_V_per_m2": 13.4, "asymmetry": 0.69, "Vzz_axis": "at 82° to its shortest bond (to La)"}, "Pt2": {"Vzz_1e21_V_per_m2": -23.7, "asymmetry": 0.82, "Vzz_axis": "along b"}, "Pt3": {"Vzz_1e21_V_per_m2": 11.7, "asymmetry": 0.55, "Vzz_axis": "at 73° to its shortest bond (to La)"}, "Cu": {"Vzz_1e21_V_per_m2": -4.84, "asymmetry": 0.94, "isotope": "63Cu", "quadrupole_coupling_size_MHz": 25.8, "highest_NQR_line_MHz": 14.7}}}, "ground_state": {"method": "r²SCAN", "program": "dft", "energy_above_hull_meV_per_atom": 3, "magnetic_order": "none"}, "notes_on_the_results": {"notes": ["By Löwdin's projections in the DFT code, Pt1's d orbitals hold 8.99 electrons, and dxy + dx²−y² − (dxz + dyz)/2 − dz² is −0.03, with z along the axis of Vzz; Pt2's d orbitals hold 9.04 electrons, and dxy + dx²−y² − (dxz + dyz)/2 − dz² is +0.01, with z along the axis of Vzz; Pt3's d orbitals hold 8.98 electrons, and dxy + dx²−y² − (dxz + dyz)/2 − dz² is −0.02, with z along the axis of Vzz. These counts move charge from anions to cations, so they compare only between sites with like neighbours, and to about 0.03 electron. A positive imbalance makes Vzz more positive, but uneven p orbitals, which aren't counted, often outweigh it.", "The gradient at Pt1, Pt2 and Pt3 is what is left of large parts that cancel.", "At La1, La2, La3, La4 and Cu, a coarser mesh of k-points may change the gradient by up to a quarter, or by 0.04 × 10²¹ V/m² where it is small.", "We haven't compared a gradient at Pt1, Pt2 and Pt3 with measurement, so the known error doesn't cover it.", "Where the asymmetry is near 1, Vzz's sign and axis say little."]}, "run_times": {"this_property": ["r²SCAN single point with electric field gradients (8 atoms, 1,920 k-points): 3.6 min on 16 vCPUs (Intel Xeon).", "r²SCAN single point with electric field gradients on a coarser k-mesh as a check (8 atoms, 924 k-points): 1.8 min on 4 vCPUs (Intel Xeon).", "r²SCAN single point (8 atoms, 480 k-points): 25 s on 16 vCPUs (AMD EPYC).", "Together these used 72 vCPU-minutes."]}}